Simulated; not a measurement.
{"formula": "Ir2Ga13", "space_group": "P-1", "property": "orbital make-up of the electronic states", "method": {"name": "r²SCAN, with Löwdin's projections of the states", "program": "our DFT code", "known_error": "In our tests on 61 crystals, our DFT code and VASP agreed within 0.05 eV on a centre and 1 point on a share nine times in ten, but another choice of orbitals often changes a share by 10 to 60% of itself, and typically moves a centre by 0.1 eV, or by 0.3 for an early metal's d and 0.7 for a metal's p."}, "notes": ["Our DFT code projects the states on free atoms' orbitals, made orthogonal by Löwdin's method, and our own script averages over energy, so counts and shares are approximate.", "A shell's centre is the mean energy of the middle 80% of its filled states, over all its element's atoms, and its marks are the means around their 10% and 90% points. Its count includes its share of the bonds, so a formally empty shell has one too.", "Energies are from the Fermi level, and states are counted down to −12 eV, or −17 for Ga 4s and Ga 4p. A shell may have gaps between its marks, so its centre is a mean and needn't be a level. Weight in a distant band can pull a mark far out, and the centre too.", "Densities of states are of both spins, and are converged to about 5%, except beside narrow peaks and in dips. Those at the Fermi level are averaged over about 0.1 eV, so beside a steep edge they take in its tail.", "The rest of the states lies in shells that aren't named, such as most elements' outer s, or in no orbital, as between the atoms. Most metals' empty p shells aren't projected on, so their neighbours' counts and shares take in part of that weight.", "These states are calculated without spin–orbit coupling, which would split Ir 5d."], "caution": "The crystal's structure or ground state is in some doubt; see the notes after the results.", "structure": {"cell": {"a": 5.301, "b": 6.611, "c": 7.811, "alpha": 75.69, "beta": 82.16, "gamma": 89.42}, "sites": [["Ir", "2i", 0.2029, 0.0867, 0.6869], ["Ga", "1a", 0, 0, 0], ["Ga", "2i", 0.0385, 0.2059, 0.3877], ["Ga", "2i", 0.2597, 0.7714, 0.271], ["Ga", "2i", 0.2311, 0.4654, 0.0944], ["Ga", "2i", 0.249, 0.437, 0.7517], ["Ga", "2i", 0.4597, 0.7816, 0.5775], ["Ga", "2i", 0.4578, 0.849, 0.9108]], "relaxed_in": "r²SCAN", "starting_structure": "a calculated one from the Alexandria database"}, "values": {"filled_shells": {"Ir 5d": {"electrons_per_atom": 8.0, "centre_eV": -3.41, "lower_mark_eV": -5.6, "upper_mark_eV": -1.6}, "Ga 4s": {"electrons_per_atom": 1.1, "centre_eV": -6.31, "lower_mark_eV": -10.4, "upper_mark_eV": -1.8}, "Ga 4p": {"electrons_per_atom": 1.9, "centre_eV": -4.26, "lower_mark_eV": -9.3, "upper_mark_eV": -0.9}}, "states_at_the_fermi_level_per_eV_per_atom": 0.22, "mean_states_per_eV_per_atom_in_ranges_from_the_fermi_level": {"−1.5 to 0 eV": 0.33, "−0.3 to 0 eV": 0.21, "0 to 0.3 eV": 0.26, "0 to 1.5 eV": 0.33}, "shares_at_the_fermi_level_percent": {"Ga 4p": 58, "Ga 4s": 23, "Ir 5d": 15, "the rest": 4}, "states_at_the_fermi_level_per_eV_per_atom_of_its_element": {"Ir 5d": 0.25, "Ga 4s": 0.06, "Ga 4p": 0.15}}, "ground_state": {"method": "r²SCAN", "program": "our DFT code", "energy_above_hull_meV_per_atom": 92, "magnetic_order": "none"}, "notes_on_the_results": {"notes": ["Within 1.5 eV of the Fermi level the density of states, per eV and atom and averaged over about 0.1 eV, is highest (0.44) at the lower end of that range. Within 1.5 eV of the Fermi level it is lowest (0.20) at −0.10 eV.", "The remaining notes are on the crystal's structure and ground state.", "Started from a learned potential's guess instead, DFT relaxes the crystal into another form, with space group P-1 and 17.79 Å³ per atom, which is 15 meV per atom lower, and which the energy above the hull doesn't count."]}, "run_times": {"this_property": ["Our DFT code, r²SCAN single point with density of states (15 atoms, 210 k-points, 1,170-point k-mesh for the density of states): 3.7 min on 16 vCPUs (Intel Xeon)."]}}